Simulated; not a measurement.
{"formula": "Fe9(PO4)8", "space_group": "P-1", "property": "magnetic ground state among collinear orders", "method": {"name": "r²SCAN+U (U = 2.5 eV on Fe)", "program": "dft", "known_error": "On oxides and halides with a U in our tests, it told rightly whether a magnet has a net moment or is an antiferromagnet in 158 of 184, missed measured ordered moments by 0.3 μB on average, and gave an order to 10 of 11 that really have none. Its competing phases and elements may have used any of our builds. Put on one zero, their energies agreed within 0.13 meV per atom in nine of ten, but about one magnetic run in fifty ended in another state."}, "notes": ["The moments are spins alone, and a site's is that within a sphere whose radius is about 0.4 of its atom's shortest bond.", "A label such as Fe1 counts that element's sites, in the structure's order.", "In our tests on oxides, the gap in r²SCAN with a U missed measured ones by 0.5 eV on average, and was about as often too wide as too narrow."], "caution": "Some of these results are doubtful; see the notes after them.", "values": {"magnetic_order": "ferrimagnetic", "kind_of_order_is_decided_in_this_method": true, "net_moment_μB_per_formula_unit": 6.0, "magnetisation_T": 0.11, "site_moments_μB": {"Fe1": -3.43, "Fe2": 3.4, "Fe3": -3.35, "Fe4": 3.84, "Fe5": -3.98, "Fe6": 3.84, "O1": -0.07, "O3": 0.06, "O4": -0.09, "O5": 0.08, "O6": 0.08, "O9": 0.18, "O10": 0.05, "O12": -0.09, "O14": -0.07, "O15": 0.09, "O16": 0.16}, "list_of_orders": [{"order": "the ground state's order (spins opposed in none of the Fe2–Fe6 pairs at 3.08 Å, all of the Fe3–Fe4 pairs at 3.30 Å, all of the Fe3–Fe6 pairs at 3.57 Å and none of the Fe1–Fe5 pairs at 3.76 Å)", "energy_meV_per_magnetic_atom": -26}, {"order": "spins opposed in none of the Fe2–Fe6 pairs at 3.08 Å, none of the Fe3–Fe4 pairs at 3.30 Å, all of the Fe3–Fe6 pairs at 3.57 Å and all of the Fe1–Fe5 pairs at 3.76 Å", "energy_meV_per_magnetic_atom": -26}, {"order": "spins opposed in none of the Fe2–Fe6 pairs at 3.08 Å, half of the Fe3–Fe4 pairs at 3.30 Å, all of the Fe3–Fe6 pairs at 3.57 Å and half of the Fe1–Fe5 pairs at 3.76 Å", "energy_meV_per_magnetic_atom": -25}, {"order": "spins opposed in all of the Fe2–Fe6 pairs at 3.08 Å, all of the Fe3–Fe4 pairs at 3.30 Å, all of the Fe3–Fe6 pairs at 3.57 Å and none of the Fe1–Fe5 pairs at 3.76 Å", "energy_meV_per_magnetic_atom": -23}, {"order": "parallel spins", "energy_meV_per_magnetic_atom": 0}]}, "structure": {"cell": {"a": 8.732, "b": 8.794, "c": 9.608, "alpha": 112.72, "beta": 104.91, "gamma": 98.99}, "sites": [["Fe", "1a", 0, 0, 0], ["Fe", "1e", 0.5, 0.5, 0], ["Fe", "1f", 0.5, 0, 0.5], ["Fe", "2i", 0.164, 0.7877, 0.5169], ["Fe", "2i", 0.2086, 0.3594, 0.4198], ["Fe", "2i", 0.3157, 0.7762, 0.0727], ["P", "2i", 0.1358, 0.5465, 0.6952], ["P", "2i", 0.1622, 0.949, 0.2635], ["P", "2i", 0.3132, 0.1087, 0.8866], ["P", "2i", 0.4287, 0.6223, 0.3438], ["O", "2i", 0.0096, 0.3855, 0.2846], ["O", "2i", 0.0732, 0.3494, 0.5749], ["O", "2i", 0.0952, 0.8124, 0.0841], ["O", "2i", 0.1193, 0.1132, 0.2675], ["O", "2i", 0.1026, 0.893, 0.3741], ["O", "2i", 0.2572, 0.5839, 0.8587], ["O", "2i", 0.2257, 0.6167, 0.6017], ["O", "2i", 0.2223, 0.0375, 0.9739], ["O", "2i", 0.2286, -0.0111, 0.7019], ["O", "2i", 0.3174, 0.2936, 0.9224], ["O", "2i", 0.3517, 0.975, 0.2992], ["O", "2i", 0.3416, 0.4472, 0.3215], ["O", "2i", 0.3607, 0.763, 0.4479], ["O", "2i", 0.3851, 0.3281, 0.5719], ["O", "2i", 0.3941, 0.633, 0.1808], ["O", "2i", 0.506, 0.9001, 0.0713]], "relaxed_in": "r²SCAN+U (U = 2.5 eV on Fe)", "starting_structure": "a calculated one from the Materials Project"}, "ground_state": {"method": "r²SCAN+U", "program": "dft", "energy_above_hull_meV_per_atom": 78}, "notes_on_the_results": {"notes": ["By their coarse meshes of k-points, the list's energies can be several meV off.", "The crystal's relaxation moved far from the starting structure.", "Spins are parallel out to 3.08 Å, and opposed in all of the Fe3–Fe4 pairs at 3.30 Å and in all of the Fe3–Fe6 pairs at 3.56 Å.", "This is the lowest state found from 77 collinear starts. The list's distances and energies, per Fe, are from rougher runs with fewer k-points, on the structure relaxed from parallel spins. With the two compared states relaxed and with the full k-points, this state lies 27 meV per Fe below parallel spins. The list leaves out further states, from −25 up.", "The electrons with a U may settle in several states, and this is the lowest that a search found in this cell."]}}